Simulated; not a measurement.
{"formula": "Rb2TlAgCl6", "space_group": "P2_1/c", "property": "orbital make-up of the electronic states", "method": {"name": "r²SCAN+rVV10, with Löwdin's projections of the states", "program": "our DFT code", "known_error": "In our tests on 61 crystals, our DFT code and VASP agreed within 0.05 eV on a centre and 1 point on a share nine times in ten, but another choice of orbitals often changes a share by 10 to 60% of itself, and typically moves a centre by 0.1 eV, or by 0.3 for an early metal's d and 0.7 for a metal's p."}, "notes": ["Our DFT code projects the states on free atoms' orbitals, made orthogonal by Löwdin's method, and our own script averages over energy, so counts and shares are approximate.", "A shell's centre is the mean energy of the middle 80% of its filled states, over all its element's atoms, and its marks are the means around their 10% and 90% points. Its count includes its share of the bonds, so a formally empty shell has one too.", "Energies are from the valence-band top, and states are counted down to −12 eV, or −17 for Rb 4p, Tl 6s, Tl 6p and Cl 3p. A shell may have gaps between its marks, so its centre is a mean and needn't be a level. Weight in a distant band can pull a mark far out, and the centre too.", "The shares of the highest filled and the lowest empty state are means over any states that are degenerate with them. Those within 0.3 eV can differ, since a flatter band nearby can outweigh that state.", "The rest of the states lies in shells that aren't named, such as most elements' outer s, or in no orbital, as between the atoms. Most metals' empty p shells aren't projected on, so their neighbours' counts and shares take in part of that weight.", "These states are calculated without spin–orbit coupling, which would split Rb 4p and Tl 6p.", "The remaining notes are on the crystal's structure and ground state.", "r²SCAN+rVV10 puts Cu's and Ag's filled d levels too high, so such a compound's gap is typically 1 to 2 eV too narrow, and can close."], "caution": "The crystal's structure or ground state is in some doubt; see the notes after the results.", "structure": {"cell": {"a": 7.245, "b": 7.365, "c": 12.684, "beta": 124.55}, "sites": [["Rb", "4e", 0.2636, 0.049, 0.7503], ["Tl", "2a", 0, 0, 0], ["Ag", "2d", 0.5, 0, 0.5], ["Cl", "4e", 0.1929, -0.0014, 0.2471], ["Cl", "4e", 0.2307, 0.7087, 0.0258], ["Cl", "4e", 0.3207, 0.2054, 0.0295]], "relaxed_in": "r²SCAN+rVV10", "starting_structure": "a calculated one from the Alexandria database"}, "values": {"filled_shells": {"Rb 4p": {"electrons_per_atom": 6.0, "centre_eV": -9.54, "lower_mark_eV": -9.6, "upper_mark_eV": -9.5}, "Tl 6s": {"electrons_per_atom": 1.1, "centre_eV": -6.52, "lower_mark_eV": -12.6, "upper_mark_eV": -3.0}, "Tl 6p": {"electrons_per_atom": 1.3, "centre_eV": null, "lower_mark_eV": null, "upper_mark_eV": -2.0}, "Ag 4d": {"electrons_per_atom": 9.8, "centre_eV": -2.19, "lower_mark_eV": -3.6, "upper_mark_eV": -0.6}, "Cl 3p": {"electrons_per_atom": 5.5, "centre_eV": -2.34, "lower_mark_eV": -4.2, "upper_mark_eV": -1.3}}, "shares_within_0.3_eV_of_the_valence_band_top_percent": {"Cl 3p": 54, "Ag 4d": 42, "Tl 6p": 1, "the rest": 3}, "shares_within_0.3_eV_of_the_conduction_band_bottom_percent": {"Tl 6s": 38, "Cl 3p": 36, "Ag 4d": 1, "the rest": 25}, "shares_of_the_highest_filled_state_percent": {"Cl 3p": 57, "Ag 4d": 41, "the rest": 3}, "shares_of_the_lowest_empty_state_percent": {"Tl 6s": 37, "Cl 3p": 33, "Ag 4d": 1, "the rest": 29}}, "ground_state": {"method": "r²SCAN+rVV10", "program": "our DFT code", "energy_above_hull_meV_per_atom": 0, "magnetic_order": "none"}, "notes_on_the_results": {"notes": ["Part of Tl 6p lies far down, among the s bands, which pull its lower mark down to −14.7 eV, and can pull its centre too, which comes out at −7.83 eV, so neither is given as a value.", "The highest energy at which Rb 4p holds most of the states is −9.46 eV, and the next band begins 2.80 eV above that.", "The remaining notes are on the crystal's structure and ground state.", "Learned potentials relaxed some other structures of this formula and put them higher, and DFT didn't calculate them, so one may still be lower."]}, "run_times": {"this_property": ["Our DFT code, r²SCAN+rVV10 single point with density of states (20 atoms, 48 k-points, 384-point k-mesh for the density of states): 4.9 min on 16 vCPUs (Intel Xeon)."]}}